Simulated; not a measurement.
{"reaction": "GaF2(OH) → GaF(OH) + F", "what": "Loss of F from difluoro(hydroxo)gallium as a radical, in the gas", "ligands": {"OH": "hydroxo"}, "about": "Each species is calculated as one uncharged molecule in vacuum, in its lowest form found, whatever its form in a real solid, liquid or vapour. Molecules are chosen to fill series, and some have never been made.", "series": ["Loss of F from MF2(OH) as a radical, in the gas", "Loss of X from Ga(OH)X2 as a radical, in the gas", "Loss of F from GaF2Z as a radical, in the gas", "Loss of F from GaFₙ(OH)₃₋ₙ as a radical, in the gas"], "method": {"program": "The DFT code, in Gaussian basis sets, with all electrons and scalar relativity (X2C).", "structures": "Shapes, conformers and spins were searched with the learned potential OrbMol-v2. The lowest few of each spin were then relaxed in PBE0-D3(BJ), which also gave the harmonic vibrations. That used x2c-TZVPPall on C and H, and the energies' basis on other atoms.", "energies": "Single points on those structures, each with a search for lower electronic states, in x2c-TZVPPall (quadruple zeta from K on) with added diffuse functions, and with no counterpoise correction. Open shells are unrestricted, and so is a singlet where that lowers it. Each species has the spin that is lowest in ωB97M-V, which is the main method. ωB97M(2) is a double hybrid.", "CCSD(T)": "On restricted Hartree–Fock orbitals, in x2c-TZVPPall, plus MP2's change on going to x2c-QZVPPall with added diffuse functions. Hf to Hg instead have cc-pwCVTZ-PP and cc-pwCVQZ-PP, with core potentials. The valence is correlated, with any shells just under it, and the rest is frozen. It isn't extrapolated to a complete basis.", "thermal_terms": "An ideal gas at 1 bar, of rigid rotors with PBE0-D3(BJ)'s unscaled harmonic vibrations. The entropy of modes under about 100 cm⁻¹ is damped by Grimme's formula. Only one conformer counts, so entropies and free energies of floppy molecules are rough. All the methods share these terms, and the spin–orbit shift.", "charges_and_bond_orders": "Intrinsic charges and spin populations come from the DFT code's own form of intrinsic atomic orbitals, and bond orders are Wiberg–Mayer indices in similar orbitals.", "spin_orbit_coupling": "Only degenerate radicals' first-order lowering is counted, from their PBE0 orbitals, or for a free atom from the DFT code's built-in PBE atom."}, "check_against_measurements": "This reaction counts as unchecked, as the check had too few cases like it. On 36 measured main-group bond enthalpies (nearly all to H, halogens or alkyls, and none of them to Ga or In), ωB97M-V is off by a mean of 10 kJ/mol (3.1%), and passes the marks that were set beforehand.", "check_of_the_search": "Of 139 random reactions that were searched again, with 2.5 times the effort and other random starts, 0 of 263 species and 2 of 32 saddles came out over 4 kJ/mol lower. The largest fall in a barrier was 41 kJ/mol (13%). The reaction enthalpies moved by a mean of 0.1 kJ/mol (0.04%). That leaves out 1 whose repeat hadn't ended.", "products_less_reactants": {"enthalpy_at_298_K_kJ_per_mol": {"ωB97M-V": 504.6, "PBE0-D3(BJ)": 493.3, "r²SCAN-D4": 499.5, "ωB97M(2)": 508.3, "CCSD(T)": 515.9}, "agreement": "The 5 values agree on its sign. They span 23 kJ/mol, or 4% of ωB97M-V's.", "its_parts_kJ_per_mol": {"ωB97M-V electronic energy": 510.9, "spin–orbit shift": -1.7, "PBE0-D3(BJ) zero-point energy": -8.1, "heating to 298 K": 3.5}, "PBE0-D3(BJ)_entropy_at_298_K_J_per_mol_K": 136, "ωB97M-V_Gibbs_energy_at_1_bar_kJ_per_mol": {"298 K": 464, "500 K": 436, "700 K": 408}, "D3(BJ)_dispersion's_part_of_PBE0's_value_kJ_per_mol": 1.1}, "the_broken_bond_in_PBE0-D3(BJ)": {"ligand": "F", "distances_Å": {"Ga–F": 1.73}, "bond_order": 0.7, "relaxed_force_constant_N_per_m": 438, "ligand's_intrinsic_charge_e": -0.56, "ligand's_Bader_charge_e": -0.71, "electronic_energy_to_part_the_unrelaxed_fragments_kJ_per_mol": 503, "their_relaxation_afterwards_kJ_per_mol": {"the rest": -5, "the ligand": 0}}, "ceilings_on_the_rate": {"method": "A rough ceiling, as no path was searched: the equilibrium constant, times the rate at which the two products would rejoin if every collision of hard spheres 5 Å across did so, and at most kT/h. A barrier to rejoining, a change of spin or the need to line up makes the real rate lower, perhaps by powers of ten. It's the forward rate alone, in the high-pressure limit, so a small molecule at a reactor's pressure can be far slower, and a surface far faster. The rates aren't checked against measurements, and an error of 10 kJ/mol changes one 8-fold at 300 °C. The methods share their entropies, whose error can be tenfold too, and isn't in the spread.", "200 °C": {"log10_of_the_rate_per_s": {"ωB97M-V": -38.6, "PBE0-D3(BJ)": -37.3, "r²SCAN-D4": -38.0, "ωB97M(2)": -39.0, "CCSD(T)": -39.8}, "spread_across_methods_in_powers_of_ten": 2.5, "in_ωB97M-V": {"set_by": "the products' parting", "ΔH_kJ_per_mol": 505, "log10_of_the_prefactor_of_exp(−ΔH/RT)_per_s": 17.2}}, "300 °C": {"log10_of_the_rate_per_s": {"ωB97M-V": -28.9, "PBE0-D3(BJ)": -27.8, "r²SCAN-D4": -28.4, "ωB97M(2)": -29.2, "CCSD(T)": -29.9}, "spread_across_methods_in_powers_of_ten": 2.1, "in_ωB97M-V": {"set_by": "the products' parting", "ΔH_kJ_per_mol": 505, "log10_of_the_prefactor_of_exp(−ΔH/RT)_per_s": 17.2}}, "400 °C": {"log10_of_the_rate_per_s": {"ωB97M-V": -22.1, "PBE0-D3(BJ)": -21.2, "r²SCAN-D4": -21.7, "ωB97M(2)": -22.4, "CCSD(T)": -22.9}, "spread_across_methods_in_powers_of_ten": 1.8, "in_ωB97M-V": {"set_by": "the products' parting", "ΔH_kJ_per_mol": 505, "log10_of_the_prefactor_of_exp(−ΔH/RT)_per_s": 17.1}}}, "species": [{"species": "GaF2(OH)", "name": "difluoro(hydroxo)gallium", "formula": "HF2GaO", "spin": "singlet", "starts_relaxed": {"by the learned potential": 24, "by DFT, until clearly higher": 3}, "in_PBE0-D3(BJ)": {"bonds_to_the_centre": [{"ligand": "F", "count": 1, "distances_Å": {"Ga–F": 1.72}, "bond_order": 0.73, "relaxed_force_constant_N_per_m": 462, "ligand's_intrinsic_charge_e": -0.55}, {"ligand": "F", "count": 1, "distances_Å": {"Ga–F": 1.73}, "bond_order": 0.7, "relaxed_force_constant_N_per_m": 438, "ligand's_intrinsic_charge_e": -0.56}, {"ligand": "OH", "count": 1, "distances_Å": {"Ga–O": 1.748}, "bond_order": 0.92, "relaxed_force_constant_N_per_m": 425, "ligand's_intrinsic_charge_e": -0.4}], "angles_degrees": {"F–Ga–F": [117], "F–Ga–O": [121, 122]}, "centre's_charge_e": {"intrinsic": 1.5, "Bader": 2.01}, "dipole_moment_D": 2.06, "highest_filled_level_eV": -10.09, "orbital_gap_eV": 8.08, "zero_point_energy_kJ_per_mol": 47.0, "entropy_at_298_K_J_per_mol_K": 313, "strongest_harmonic_infrared_bands_[cm⁻¹,km/mol]": [[342, 95], [733, 103], [763, 128], [890, 78], [3901, 90]], "atoms_Å": "Ga 0.000 0.000 0.000; F 0.574 -1.557 -0.452; F 0.882 1.363 -0.595; O -1.413 0.169 1.016; H -1.637 1.083 1.200"}}, {"species": "GaF(OH)", "name": "fluoro(hydroxo)gallium", "formula": "HFGaO", "spin": "doublet", "⟨S²⟩_in_ωB97M-V": 0.754, "starts_relaxed": {"by the learned potential": 24, "by DFT, until clearly higher": 4}, "in_PBE0-D3(BJ)": {"bonds_to_the_centre": [{"ligand": "F", "count": 1, "distances_Å": {"Ga–F": 1.753}, "bond_order": 0.74, "relaxed_force_constant_N_per_m": 379, "ligand's_intrinsic_charge_e": -0.55}, {"ligand": "OH", "count": 1, "distances_Å": {"Ga–O": 1.789}, "bond_order": 0.97, "relaxed_force_constant_N_per_m": 326, "ligand's_intrinsic_charge_e": -0.4}], "angles_degrees": {"F–Ga–O": [115]}, "centre's_charge_e": {"intrinsic": 0.95, "Bader": 1.3}, "centre's_intrinsic_spin_population": 0.73, "dipole_moment_D": 3.35, "highest_filled_level_eV": -7.12, "orbital_gap_eV": 3.31, "zero_point_energy_kJ_per_mol": 39.0, "entropy_at_298_K_J_per_mol_K": 291, "strongest_harmonic_infrared_bands_[cm⁻¹,km/mol]": [[312, 74], [632, 36], [671, 136], [823, 86], [3895, 82]], "atoms_Å": "Ga 0.000 0.000 0.000; F 1.344 -1.112 0.169; O 0.464 1.680 -0.404; H -0.282 2.277 -0.495"}}, {"species": "F", "name": "fluorine atom", "formula": "F", "smiles": "[F]", "spin": "doublet", "⟨S²⟩_in_ωB97M-V": 0.752}], "run_times": ["search over shapes, conformers and spins, with the learned potential OrbMol-v2, 2 runs (4 to 5 atoms): 19 to 22 s each on 4 vCPUs (AMD EPYC).", "PBE0-D3(BJ) relaxations and vibrations, in the DFT code, 3 runs (1 to 5 atoms): 4 to 124 s each on 4 vCPUs (AMD EPYC).", "single points in four functionals, with PBE0's charges and bond orders, in the DFT code, 3 runs (1 to 5 atoms): 3 to 34 s each on 4 vCPUs (AMD EPYC).", "CCSD(T) in a triple-zeta basis, and MP2 in a quadruple-zeta one, in the DFT code (5 atoms): 13 s on 8 vCPUs (AMD EPYC).", "CCSD(T) in a triple-zeta basis, and MP2 in a quadruple-zeta one, in the DFT code, 2 runs (1 to 4 atoms): 4 to 23 s each on 4 vCPUs (AMD EPYC).", "PBE0-D3(BJ) single points of the two unrelaxed fragments, in the DFT code (4 atoms): 5 s on 4 vCPUs (AMD EPYC)."]}